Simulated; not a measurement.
{"formula": "Na4CaP6O18", "space_group": "C2/c", "property": "Bader charges", "method": {"name": "r²SCAN, with Bader's analysis of the density", "program": "our DFT code", "known_error": "In our tests on over 100 crystals, our DFT code's and VASP's mean charges of an element differed by 0.01 e in the median, and by about 0.3 e at most, in perchlorates, where our DFT code's match a calculation with all the electrons."}, "notes": ["Sites are numbered by element in the order of the structure's list, and are given only where an element's atoms differ by 0.05 e or more.", "A Bader charge is not an oxidation state: in a salt it's usually smaller, and in an alloy it also counts how the atoms share the space.", "Our own script averages the atoms' charges, and gives any maximum of the density on a bond between two like atoms of a non-metal or metalloid to those atoms.", "The remaining notes are on the crystal's structure and ground state.", "The gap in r²SCAN is typically 20 to 30% too narrow, by our tests."], "structure": {"cell": {"a": 13.076, "b": 8.104, "c": 13.951, "beta": 95.87}, "sites": [["Na", "8f", 0.1642, 0.1219, 0.4681], ["Na", "8f", 0.1668, 0.3721, 0.9156], ["Ca", "4e", 0, 0.8774, 0.25], ["P", "8f", 0.0852, 0.1918, 0.1122], ["P", "8f", 0.0922, 0.4533, 0.6168], ["P", "8f", 0.2292, 0.3576, 0.253], ["O", "8f", 0.0009, 0.073, 0.1255], ["O", "8f", 0.0128, 0.3281, 0.6336], ["O", "8f", 0.0331, 0.3719, 0.1015], ["O", "8f", 0.1536, 0.1628, 0.0352], ["O", "8f", 0.153, 0.2088, 0.2153], ["O", "8f", 0.1599, 0.4287, 0.5389], ["O", "8f", 0.1591, 0.4846, 0.7187], ["O", "8f", 0.1776, 0.1466, 0.8007], ["O", "8f", 0.2398, 0.3583, 0.3596]], "relaxed_in": "r²SCAN", "starting_structure": "a measured one from the Crystallography Open Database"}, "values": {"mean_charges_e": {"Na": 0.91, "Ca": 1.69, "P": 3.86, "O": -1.58}, "charges_of_unlike_sites_e": {"O1": -1.56, "O2": -1.56, "O3": -1.61, "O4": -1.57, "O5": -1.61, "O6": -1.57, "O7": -1.61, "O8": -1.57, "O9": -1.56}, "mean_basin_volumes_Å3": {"Na": 9.0, "Ca": 12.1, "P": 2.9, "O": 16.8}}, "ground_state": {"method": "r²SCAN", "program": "our DFT code", "energy_above_hull_meV_per_atom": 6, "magnetic_order": "none"}, "run_times": {"this_property": ["Our DFT code, r²SCAN single point with Bader charges (58 atoms, 64 k-points): 45 s on 16 vCPUs (AMD EPYC)."]}}